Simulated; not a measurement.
{"formula": "ScRh6P4", "space_group": "P-6", "property": "Raman spectrum", "method": {"name": "harmonic modes at Γ, from force constants by perturbation theory in r²SCAN", "program": "The DFT code, with our own scripts for the modes and their symmetries", "known_error": "In our tests on 8 metals, half of 23 measured Raman lines were met within 2.1%, but three were 13 to 15% off."}, "notes": ["Only a few kinds of bond are examined in naming a mode's motion, so it may also stretch others.", "The lines' areas aren't calculated.", "The k-points can move a metal's low modes far: in our tests a denser mesh raised one by half in one metal, and made a large imaginary one real in another."], "caution": "Some of these results are doubtful; see the notes after them.", "structure": {"cell": {"a": 6.949, "c": 3.683}, "sites": [["Sc", "1a", 0, 0, 0], ["Rh", "3j", 0.4947, 0.066, 0], ["Rh", "3k", 0.1738, 0.7842, 0.5], ["P", "1c", "1/3", "2/3", 0], ["P", "3k", 0.3649, 0.1703, 0.5]], "relaxed_in": "r²SCAN", "starting_structure": "a calculated one from the Materials Project"}, "values": {"lines_allowed_by_symmetry": 16, "strongest_line_cm-1": null, "strongest_line_percent_of_area": null, "strongest_line_efficiency_1e-9_per_cm_per_sr": null, "total_efficiency_1e-9_per_cm_per_sr": null, "lines": [{"frequency_cm-1": 87, "symmetry": "E″", "kinetic_energy_and_motion": "Rh 86%"}, {"frequency_cm-1": 87, "symmetry": "A′", "kinetic_energy_and_motion": "Rh 96%"}, {"frequency_cm-1": 118, "symmetry": "E′", "kinetic_energy_and_motion": "Rh 90%"}, {"frequency_cm-1": 150, "symmetry": "E′", "kinetic_energy_and_motion": "Sc 69%, Rh 18%"}, {"frequency_cm-1": 154, "symmetry": "E″", "kinetic_energy_and_motion": "Rh 98%"}, {"frequency_cm-1": 161, "symmetry": "A′", "kinetic_energy_and_motion": "Rh 84%, P 16%"}, {"frequency_cm-1": 171, "symmetry": "E′", "kinetic_energy_and_motion": "Rh 91%"}, {"frequency_cm-1": 201, "symmetry": "A′", "kinetic_energy_and_motion": "Rh 99%"}, {"frequency_cm-1": 203, "symmetry": "E′", "kinetic_energy_and_motion": "Rh 70%, P 21%"}, {"frequency_cm-1": 220, "symmetry": "A′", "kinetic_energy_and_motion": "Rh 99%"}, {"frequency_cm-1": 274, "symmetry": "E′", "kinetic_energy_and_motion": "P 64%, Rh 33%; stretches Rh–P"}, {"frequency_cm-1": 307, "symmetry": "E′", "kinetic_energy_and_motion": "P 84%; stretches Rh–P"}, {"frequency_cm-1": 311, "symmetry": "E″", "kinetic_energy_and_motion": "P 84%, Rh 16%; stretches Rh–P"}, {"frequency_cm-1": 331, "symmetry": "A′", "kinetic_energy_and_motion": "P 90%"}, {"frequency_cm-1": 435, "symmetry": "A′", "kinetic_energy_and_motion": "P 88%; stretches Rh–P"}, {"frequency_cm-1": 471, "symmetry": "E′", "kinetic_energy_and_motion": "P 94%; stretches Rh–P"}], "optical_modes_by_where_symmetry_allows_them": {"Raman": "6A′ + 3E″", "infrared": "4A″", "Raman and infrared": "7E′"}}, "ground_state": {"method": "r²SCAN", "program": "dft", "energy_above_hull_meV_per_atom": 46, "magnetic_order": "none"}, "notes_on_the_results": {"notes": ["In r²SCAN the crystal has no gap, so any laser would be in resonance.", "Its harmonic spectrum, by frozen waves, has a mode of 10i cm⁻¹ at M, so the crystal may distort at 0 K, and all of this is for the undistorted structure.", "The remaining notes are on the crystal's structure and ground state.", "Learned potentials relaxed some other structures of this formula and put them higher, and DFT didn't calculate them, so one may still be lower."]}, "run_times": {"this_property": ["r²SCAN DFPT Γ-point phonons with their ground state (11 atoms, 686 k-points): 29 min on 16 vCPUs (AMD EPYC)."]}}